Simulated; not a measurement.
{"formula": "Al2TeS2", "space_group": "I4_1md", "property": "large polarons", "method": {"name": "r²SCAN+rVV10, by Fröhlich's model and Feynman's solution of it, from the band masses, the Born charges and the vibrations at Γ, with the response to a field in r²SCAN", "program": "dft", "known_error": "In our tests on six simple semiconductors and halides, the electrons' coupling lay within 20% of the value that follows from measurements in five (listed by Devreese, arXiv:cond-mat/0004497) and was half of it in CuCl (whose measured phonon we took from memory), and holes, edges of d or f bands and compounds of Pb, Bi or Po weren't tested."}, "notes": ["Spin–orbit coupling is left out. Where an edge is made of the levels of Te, other than s levels, it can change that carrier's mass severalfold, and the other values change with the mass.", "Masses are in electron masses, at the polar phonons' energy from each band edge, and α is the Fröhlich coupling. The model leaves out short-range forces, which can trap a carrier whatever its α.", "Here k is in the reciprocal vectors of the cell that is given.", "The remaining notes are on the crystal's structure and ground state.", "The gap in r²SCAN+rVV10 is typically 20 to 30% too narrow, by our tests."], "caution": "Some of these results are doubtful; see the notes after them.", "values": {"electron_frohlich_coupling": 0.73, "electron_polaron_binding_meV": 32, "electron_polaron_mass_m_e": 0.52, "hole_frohlich_coupling": 1.69, "hole_polaron_binding_meV": 75, "hole_polaron_mass_m_e": 3.1, "mean_longitudinal_polar_phonon_meV": 43}, "structure": {"cell": {"a": 7.061, "c": 10.098}, "sites": [["Al", "8b", 0, 0.2178, 0], ["Te", "4a", 0, 0, 0.5903], ["S", "8b", 0, 0.2592, 0.2234]], "relaxed_in": "r²SCAN+rVV10", "starting_structure": "a calculated one, made by putting other elements into a structure from the Materials Project or the Crystallography Open Database and relaxing it with the learned potential PET-OMat"}, "ground_state": {"method": "r²SCAN+rVV10", "program": "dft", "energy_above_hull_meV_per_atom": 0, "magnetic_order": "none"}, "notes_on_the_results": {"notes": ["ε∞ is 5.20 and ε₀ is 7.47, and 1/ε∞ − 1/ε₀, as a mean over directions, is 0.0581. The longitudinal polar modes that screen most lie between 12 and 61 meV. One mean stands for them only roughly.", "Electrons, at Γ: the conductivity mass is 0.46, and α uses ⟨√m⟩² = 0.46. Summed over the polar modes, α is 0.73, and with a mean phonon of 43 meV the length √(ħ/2mω) is 13.9 Å. The polaron is bound by 31.6 meV, and its mass is 0.52. Another valley at a point near k = (0.5, 0, 0.5), 0.09 eV further from the gap, is left out.", "Holes, at a point near k = (0.36, 0.36, 0): the conductivity mass is 1.9, and α uses ⟨√m⟩² = 2.5. Summed over the polar modes, α is 1.69, and with a mean phonon of 43 meV the length √(ħ/2mω) is 5.9 Å. The polaron is bound by 74.5 meV, and its mass is 3.1. With the band's anisotropy, the coupling is taken to add to the polaron's mass as α = 2.49 would in a round band. By direction and band, the masses run from about 0.70 to 5.8 or more, so one mass stands for them only roughly. So heavy a carrier, with so short a length, may really be a small polaron, which this model doesn't describe."]}, "run_times": {"this_property": ["r²SCAN+rVV10 finite-difference Γ-point phonons with their ground state (10 atoms, 75 k-points): 39 s on 16 vCPUs (AMD EPYC).", "r²SCAN DFPT permittivity and Born charges with their ground state (10 atoms, 75 k-points, further k-points of its own for the field's response): 16 s on 16 vCPUs (AMD EPYC).", "r²SCAN+rVV10 single point with band energies, 4 runs (10 atoms, 75 k-points): from 9 s (bands at 15 k-points) to 19 s (bands at 49 k-points) on 4 vCPUs (AMD EPYC), summing to 47 s.", "r²SCAN+rVV10 single point with band energies (10 atoms, 75 k-points, bands at 91 k-points): 10 s on 16 vCPUs (AMD EPYC).", "Together these used 20 vCPU-minutes."]}}